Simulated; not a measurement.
{"material": "HfPd₃ on 6H-SiC(0001)", "family": "contacts to silicon carbide", "design": {"semiconductor": "6H-SiC", "face": "(0001)", "contact": "HfPd3"}, "name": "HfPd₃ on 6H-SiC(0001)", "semiconductor": "6H-SiC", "semiconductor_face": "(0001)", "contact": "HfPd3", "contact_structure": "relaxed from COD 1523506", "contact_space_group": "P6_3/mmc", "spin": "none, so any magnetic order is left out", "terminating_element": null, "segregated_element": null, "method": "Periodic cells of alternating semiconductor and contact, each with two interfaces and its own orientation of the contact, which takes the strain. The learned potential PET-MAD chose each cell's endings and arrangement. Our DFT code then relaxed all but the semiconductor's middle in r²SCAN (PAW, 480 eV). A barrier joins r²SCAN's Fermi level to the bulk's HSE06 band edges through the electrostatic potential in that middle, with spin–orbit coupling in the valence edge. It is the named face's, and the interface energy is the mean of that face's and the opposite one's. The interface energy is against the bulk semiconductor and the strained contact, whose strain energy is the learned potential's, at the chemical potentials given, which are in the middle of any range that is left free, and against the pure element for any added atoms. That with no reservoir has each cell at the potentials that favour it least, of those that the two crystals allow. A relaxation has settled once its forces are under 0.12 eV/Å and the next step promises under 0.03 eV, or once they are under 0.35 eV/Å and two steps have gained under 0.03 eV.", "check_against_measurements": {"summary": "This method failed its comparison with measurements on such contacts. Against 8 published barriers of cleanly laid or reacted contacts on bare 6H-SiC, it was 0.39 eV off (root mean square), and 0.18 eV too high on average. Seven more, on oxygen-covered 3C-SiC, were 0.71 eV too low. Over all 15, the difference between two contacts was 0.51 eV off, which is worse than the 0.41 eV of predicting none, and had the right sign in only 12 of 23 pairs that differ by 0.2 eV or more. Most compounds, and interface energies, are unchecked. The calculated gaps are 0.11 to 0.14 eV under the measured ones in Hara's thesis (Kyoto University). So these values are this method's, and aren't known to be a real contact's.", "properties": {}}, "notes": ["on this polar face the barrier is rough, as the potential's slope in the semiconductor's middle is followed in a straight line to the face", "every interface is clean and at 0 K; the search lets the outer 3 to 4 Å of each crystal mix, which for a reactive metal can take up most or all of the contact, as that may be only 11 Å thick", "the search is short and can miss the lowest arrangement, and the barriers have no image lowering or band bending", "the k-mesh is shifted to leave out the zone's centre, so states at a band's very edge aren't sampled; a negative barrier means that the Fermi level lies in the band, and its size is rough", "VASP supplied the band edges' small steps from the k-mesh to the true extrema, and the spin–orbit shift", "the search could add or remove outer atoms, so the element that meets the contact needn't be the one that usually ends this face"], "electron_barrier_eV": 1.18, "hole_barrier_eV": 1.73, "hse06_band_gap_eV": 2.91, "interface_energy_J_per_m2": 1.59, "interface_energy_with_no_reservoir_J_per_m2": 2.48, "values_are": "means over the cells", "cells_without_a_result": 0, "barrier_standard_error_eV": 0.19, "barrier_standard_error_is": "from these cells' scatter", "chemical_potentials_against_the_elements_eV": {"Si": -0.36, "C": -0.36, "Hf": -1.78, "Pd": -0.59}, "cells": [{"contact_face": "(10-10)", "contact_strains_percent": [0.0, -5.2], "area_angstrom2": 49.2, "formula": "C48Hf12Pd40Si56", "electron_barrier_eV": 1.37, "hole_barrier_eV": 1.54, "interface_energy_J_per_m2": 1.86, "rough_electron_barrier_at_the_opposite_face_eV": 1.01, "k_mesh": [6, 4, 1], "largest_force_eV_per_angstrom": 0.029, "relaxation_settled": true, "thickest_mixed_layer_angstrom": 0.0, "contact_atoms": 52, "contact_atoms_over_3.6_angstrom_from_the_semiconductors": 34, "structure_from_the_learned_potential": {"lattice_angstrom": [[0.0, 5.329, 0.0], [-9.23, 0.0, 0.0], [-1.535, -2.392, 39.14]], "species": ["Hf", "Hf", "Pd", "Pd", "Pd", "Pd", "Hf", "Pd", "Pd", "Pd", "Pd", "Pd", "Si", "Si", "Si", "Si", "Si", "Si", "C", "C", "C", "C", "C", "C", "Si", "Si", "Si", "Si", "Si", "Si", "C", "C", "C", "C", "C", "C", "Si", "Si", "Si", "Si", "Si", "Si", "C", "C", "C", "C", "C", "C", "Si", "Si", "Si", "Si", "Si", "Si", "C", "C", "C", "C", "C", "C", "Si", "Si", "Si", "Si", "Si", "Si", "C", "C", "C", "C", "C", "C", "Si", "Si", "Si", "Si", "Si", "Si", "C", "C", "C", "C", "C", "C", "Si", "Si", "Si", "Si", "Si", "Si", "C", "C", "C", "C", "C", "C", "Si", "Si", "Si", "Si", "Si", "Si", "C", "C", "C", "C", "C", "C", "Si", "Si", "Si", "Si", "Si", "Si", "Si", "Si", "Pd", "Pd", "Pd", "Pd", "Pd", "Hf", "Pd", "Pd", "Pd", "Pd", "Hf", "Hf", "Pd", "Pd", "Hf", "Pd", "Pd", "Pd", "Pd", "Pd", "Pd", "Hf", "Pd", "Pd", "Pd", "Hf", "Hf", "Pd", "Pd", "Pd", "Hf", "Pd", "Pd", "Pd", "Pd", "Pd", "Pd", "Hf", "Pd", "Pd"], "cartesian_positions_angstrom": [[-0.852, 2.246, -13.848], [-5.299, 2.244, -13.849], [-0.752, 4.863, -13.792], [-5.397, 4.86, -13.789], [-3.074, 0.741, -13.034], [-7.693, 2.271, -12.382], [-7.69, 5.113, -12.265], [-3.074, 3.188, -11.401], [-1.048, 0.968, -11.271], [-5.1, 0.966, -11.27], [-5.757, 3.637, -11.156], [-0.394, 3.64, -11.155], [-3.076, 1.466, -9.839], [-7.688, 4.104, -9.718], [-4.273, 4.628, -9.72], [-1.879, 4.631, -9.719], [-8.854, 1.841, -9.701], [-6.531, 1.838, -9.704], [-3.078, 1.779, -7.931], [-4.602, 4.456, -7.867], [-1.554, 4.456, -7.865], [-9.222, 1.776, -7.85], [-6.164, 1.776, -7.85], [-7.693, 4.422, -7.848], [-1.546, 2.667, -7.276], [-4.61, 2.667, -7.277], [-9.235, 5.325, -7.245], [-6.151, 5.325, -7.245], [-3.078, 0.019, -7.207], [-7.693, 2.658, -7.181], [-6.154, 5.326, -5.352], [-7.693, 2.662, -5.315], [-3.078, 5.338, -5.332], [-4.612, 2.664, -5.369], [-0.001, -0.004, -5.351], [-1.543, 2.664, -5.368], [-7.692, 4.442, -4.711], [-0.007, 1.774, -4.715], [-4.616, 4.439, -4.718], [-6.148, 1.774, -4.716], [-1.539, 4.439, -4.719], [-3.077, 1.783, -4.716], [-7.692, 4.441, -2.831], [0.0, 1.776, -2.831], [-4.615, 4.441, -2.831], [-6.153, 1.776, -2.831], [-1.538, 4.441, -2.831], [-3.077, 1.776, -2.831], [0.0, 3.553, -2.204], [-1.538, 0.888, -2.204], [-6.153, 3.553, -2.204], [-7.692, 0.888, -2.204], [-3.077, 3.553, -2.204], [-4.615, 0.888, -2.204], [0.0, 3.553, -0.317], [-1.538, 0.888, -0.317], [-6.153, 3.553, -0.317], [-7.692, 0.888, -0.317], [-3.077, 3.553, -0.317], [-4.615, 0.888, -0.317], [-6.153, 5.329, 0.314], [-7.692, 2.664, 0.314], [-3.077, 5.329, 0.314], [-4.615, 2.664, 0.314], [0.0, 0.0, 0.314], [-1.538, 2.664, 0.314], [-6.153, 5.329, 2.206], [-7.692, 2.664, 2.206], [-3.077, 5.329, 2.206], [-4.615, 2.664, 2.206], [0.0, 0.0, 2.206], [-1.538, 2.664, 2.206], [0.0, 3.553, 2.831], [-1.538, 0.888, 2.831], [-6.153, 3.553, 2.831], [-7.692, 0.888, 2.831], [-3.077, 3.553, 2.831], [-4.615, 0.888, 2.831], [0.0, 3.557, 4.718], [-1.542, 0.892, 4.718], [-6.152, 3.551, 4.722], [-7.687, 0.892, 4.719], [-3.078, 3.551, 4.722], [-4.615, 0.882, 4.724], [-7.689, 4.445, 5.341], [0.0, 1.778, 5.334], [-4.615, 4.433, 5.358], [-6.145, 1.776, 5.352], [-1.541, 4.445, 5.341], [-3.085, 1.776, 5.352], [-9.23, 1.78, 7.218], [-7.687, 4.45, 7.229], [-1.545, 4.449, 7.229], [-6.137, 1.777, 7.248], [-3.094, 1.778, 7.248], [-4.614, 4.43, 7.259], [-7.681, 2.666, 7.83], [-1.549, 2.666, 7.83], [-9.231, 5.332, 7.84], [-6.143, 5.332, 7.876], [-3.086, 5.334, 7.876], [-4.616, 2.666, 7.934], [-7.675, 2.662, 9.705], [-1.556, 2.663, 9.704], [-9.231, 5.332, 9.758], [-6.14, 0.003, 9.774], [-3.091, 0.004, 9.774], [-4.616, 2.663, 9.907], [-9.232, 1.811, 10.306], [-7.67, 4.426, 10.348], [-1.561, 4.426, 10.35], [-3.038, 1.76, 10.482], [-6.193, 1.759, 10.483], [-4.616, 4.473, 10.529], [-9.228, 2.392, 12.582], [0.004, 5.139, 12.664], [-7.208, 3.92, 12.668], [-2.019, 3.919, 12.67], [-2.349, 1.3, 12.779], [-6.876, 1.303, 12.78], [-4.613, 5.002, 12.973], [-4.612, 2.504, 13.672], [-9.224, 1.132, 14.624], [-9.226, 3.765, 14.683], [-2.333, 2.493, 15.348], [-6.889, 2.494, 15.353], [-6.848, 5.148, 15.345], [-2.369, 5.146, 15.346], [-4.61, 3.808, 16.164], [-4.611, 1.169, 16.154], [-9.227, 2.479, 17.133], [-9.226, 5.155, 17.06], [-6.9, 1.15, 17.827], [-6.906, 3.824, 17.837], [-2.321, 1.149, 17.829], [-2.317, 3.826, 17.837], [-4.61, 2.486, 18.649], [-4.614, 5.151, 18.726], [-9.226, 3.841, 19.5], [-9.225, 1.141, 19.504], [-2.304, 5.152, 20.34], [-6.913, 2.487, 20.322], [-2.308, 2.487, 20.324], [-6.917, 5.152, 20.343], [-4.609, 1.141, 21.182], [-4.611, 3.822, 21.194], [-9.228, 5.172, 21.976], [-9.225, 2.505, 21.978], [-6.9, 3.821, 22.834], [-6.905, 1.163, 22.835], [-2.32, 3.82, 22.836], [-2.316, 1.166, 22.837], [-4.61, 5.162, 23.614], [-4.612, 2.476, 23.73], [-9.224, 1.215, 24.415], [-9.224, 3.848, 24.393]]}, "structure_relaxed_in_r2scan": {"lattice_angstrom": [[0.0, 5.329, 0.0], [-9.23, 0.0, 0.0], [-1.535, -2.448, 39.18]], "species": ["Hf", "Hf", "Pd", "Pd", "Pd", "Pd", "Hf", "Pd", "Pd", "Pd", "Pd", "Pd", "Si", "Si", "Si", "Si", "Si", "Si", "C", "C", "C", "C", "C", "C", "Si", "Si", "Si", "Si", "Si", "Si", "C", "C", "C", "C", "C", "C", "Si", "Si", "Si", "Si", "Si", "Si", "C", "C", "C", "C", "C", "C", "Si", "Si", "Si", "Si", "Si", "Si", "C", "C", "C", "C", "C", "C", "Si", "Si", "Si", "Si", "Si", "Si", "C", "C", "C", "C", "C", "C", "Si", "Si", "Si", "Si", "Si", "Si", "C", "C", "C", "C", "C", "C", "Si", "Si", "Si", "Si", "Si", "Si", "C", "C", "C", "C", "C", "C", "Si", "Si", "Si", "Si", "Si", "Si", "C", "C", "C", "C", "C", "C", "Si", "Si", "Si", "Si", "Si", "Si", "Si", "Si", "Pd", "Pd", "Pd", "Pd", "Pd", "Hf", "Pd", "Pd", "Pd", "Pd", "Hf", "Hf", "Pd", "Pd", "Hf", "Pd", "Pd", "Pd", "Pd", "Pd", "Pd", "Hf", "Pd", "Pd", "Pd", "Hf", "Hf", "Pd", "Pd", "Pd", "Hf", "Pd", "Pd", "Pd", "Pd", "Pd", "Pd", "Hf", "Pd", "Pd"], "cartesian_positions_angstrom": [[-0.854, 2.268, -13.843], [-5.299, 2.268, -13.842], [-0.758, 4.887, -13.847], [-5.395, 4.887, -13.847], [-3.076, 0.751, -13.046], [-7.692, 2.27, -12.422], [-7.691, 5.084, -12.332], [-3.076, 3.151, -11.337], [-1.03, 0.972, -11.279], [-5.123, 0.972, -11.279], [-5.753, 3.648, -11.177], [-0.4, 3.648, -11.178], [-3.077, 1.427, -9.822], [-7.692, 4.04, -9.712], [-4.279, 4.625, -9.714], [-1.874, 4.625, -9.714], [-8.858, 1.867, -9.702], [-6.524, 1.867, -9.702], [-3.076, 1.769, -7.922], [-4.599, 4.451, -7.863], [-1.554, 4.451, -7.863], [-9.221, 1.777, -7.849], [-6.162, 1.777, -7.849], [-7.692, 4.428, -7.862], [-1.544, 2.663, -7.276], [-4.609, 2.663, -7.276], [-9.233, 5.326, -7.252], [-6.15, 5.326, -7.252], [-3.077, 0.012, -7.196], [-7.692, 2.66, -7.18], [-6.154, 5.326, -5.353], [-7.692, 2.663, -5.314], [-3.076, 5.336, -5.324], [-4.611, 2.664, -5.365], [0.0, -0.003, -5.353], [-1.542, 2.664, -5.365], [-7.692, 4.444, -4.713], [-0.008, 1.773, -4.718], [-4.617, 4.438, -4.719], [-6.146, 1.773, -4.718], [-1.536, 4.438, -4.719], [-3.077, 1.784, -4.717], [-7.692, 4.441, -2.831], [0.0, 1.776, -2.831], [-4.615, 4.441, -2.831], [-6.153, 1.776, -2.831], [-1.538, 4.441, -2.831], [-3.077, 1.776, -2.831], [0.0, 3.553, -2.204], [-1.538, 0.888, -2.204], [-6.153, 3.553, -2.204], [-7.692, 0.888, -2.204], [-3.077, 3.553, -2.204], [-4.615, 0.888, -2.204], [0.0, 3.553, -0.317], [-1.538, 0.888, -0.317], [-6.153, 3.553, -0.317], [-7.692, 0.888, -0.317], [-3.077, 3.553, -0.317], [-4.615, 0.888, -0.317], [-6.153, 5.329, 0.314], [-7.692, 2.664, 0.314], [-3.077, 5.329, 0.314], [-4.615, 2.664, 0.314], [0.0, 0.0, 0.314], [-1.538, 2.664, 0.314], [-6.153, 5.329, 2.206], [-7.692, 2.664, 2.206], [-3.077, 5.329, 2.206], [-4.615, 2.664, 2.206], [0.0, 0.0, 2.206], [-1.538, 2.664, 2.206], [0.0, 3.553, 2.831], [-1.538, 0.888, 2.831], [-6.153, 3.553, 2.831], [-7.692, 0.888, 2.831], [-3.077, 3.553, 2.831], [-4.615, 0.888, 2.831], [0.0, 3.565, 4.717], [-1.544, 0.9, 4.716], [-6.151, 3.56, 4.72], [-7.686, 0.9, 4.716], [-3.079, 3.56, 4.72], [-4.615, 0.891, 4.721], [-7.688, 4.456, 5.342], [0.0, 1.785, 5.334], [-4.615, 4.445, 5.36], [-6.144, 1.786, 5.353], [-1.542, 4.456, 5.342], [-3.086, 1.786, 5.353], [-9.23, 1.792, 7.214], [-7.684, 4.467, 7.227], [-1.546, 4.467, 7.227], [-6.137, 1.795, 7.244], [-3.093, 1.796, 7.244], [-4.614, 4.452, 7.259], [-7.681, 2.686, 7.829], [-1.549, 2.685, 7.829], [-9.23, 5.344, 7.843], [-6.142, 5.354, 7.885], [-3.087, 5.355, 7.886], [-4.615, 2.689, 7.939], [-7.68, 2.703, 9.694], [-1.549, 2.703, 9.694], [-9.23, 5.361, 9.764], [-6.137, 0.044, 9.784], [-3.092, 0.044, 9.784], [-4.615, 2.701, 9.898], [-9.23, 1.852, 10.27], [-7.66, 4.464, 10.362], [-1.569, 4.464, 10.362], [-3.033, 1.808, 10.497], [-6.196, 1.808, 10.497], [-4.615, 4.506, 10.541], [-9.227, 2.338, 12.564], [0.003, 5.089, 12.63], [-7.208, 3.831, 12.664], [-2.016, 3.832, 12.665], [-2.331, 1.223, 12.81], [-6.895, 1.222, 12.81], [-4.613, 4.95, 13.034], [-4.613, 2.433, 13.644], [-9.228, 1.084, 14.609], [-9.227, 3.712, 14.656], [-2.336, 2.443, 15.368], [-6.888, 2.443, 15.368], [-6.831, 5.096, 15.301], [-2.394, 5.096, 15.301], [-4.612, 3.755, 16.173], [-4.612, 1.123, 16.158], [-9.227, 2.446, 17.085], [-9.227, 5.114, 17.039], [-6.898, 1.11, 17.831], [-6.906, 3.786, 17.837], [-2.325, 1.11, 17.83], [-2.317, 3.786, 17.837], [-4.612, 2.45, 18.651], [-4.612, 5.116, 18.708], [-9.227, 3.809, 19.476], [-9.227, 1.103, 19.474], [-2.305, 5.121, 20.329], [-6.913, 2.456, 20.332], [-2.31, 2.456, 20.332], [-6.918, 5.121, 20.329], [-4.612, 1.106, 21.196], [-4.612, 3.797, 21.195], [-9.226, 5.138, 21.971], [-9.226, 2.472, 21.974], [-6.893, 3.791, 22.822], [-6.904, 1.131, 22.822], [-2.33, 3.791, 22.822], [-2.318, 1.131, 22.822], [-4.611, 5.134, 23.628], [-4.611, 2.45, 23.754], [-9.226, 1.175, 24.4], [-9.226, 3.813, 24.376]]}}, {"contact_face": "(0001)", "contact_strains_percent": [-5.2, -5.2], "area_angstrom2": 24.6, "formula": "C24Hf6Pd21Si27", "electron_barrier_eV": 0.99, "hole_barrier_eV": 1.92, "interface_energy_J_per_m2": 1.31, "rough_electron_barrier_at_the_opposite_face_eV": 1.17, "k_mesh": [6, 6, 1], "largest_force_eV_per_angstrom": 0.053, "relaxation_settled": true, "thickest_mixed_layer_angstrom": 0.0, "contact_atoms": 27, "contact_atoms_over_3.6_angstrom_from_the_semiconductors": 20, "structure_from_the_learned_potential": {"lattice_angstrom": [[0.0, 5.329, 0.0], [-4.615, -2.664, 0.0], [1.556, 2.673, 38.425]], "species": ["Hf", "Pd", "Pd", "Pd", "Pd", "Pd", "Pd", "Si", "Si", "Si", "C", "C", "C", "Si", "Si", "Si", "C", "C", "C", "Si", "Si", "Si", "C", "C", "C", "Si", "Si", "Si", "C", "C", "C", "Si", "Si", "Si", "C", "C", "C", "Si", "Si", "Si", "C", "C", "C", "Si", "Si", "Si", "C", "C", "C", "Si", "Si", "Si", "C", "C", "C", "Si", "Si", "Si", "Pd", "Pd", "Pd", "Hf", "Pd", "Pd", "Pd", "Hf", "Hf", "Pd", "Pd", "Pd", "Pd", "Pd", "Pd", "Hf", "Hf", "Pd", "Pd", "Pd"], "cartesian_positions_angstrom": [[-0.013, -0.005, -13.802], [-0.025, 2.587, -13.636], [-2.25, -1.31, -13.641], [-2.379, 1.375, -13.637], [-4.301, 1.062, -11.224], [-1.537, 0.521, -11.229], [-3.391, -1.604, -11.224], [-1.526, 4.098, -9.735], [-2.788, 1.951, -9.733], [-0.302, 1.929, -9.733], [-3.07, 1.783, -7.869], [-1.536, 4.431, -7.87], [-0.011, 1.778, -7.868], [-3.078, -0.001, -7.259], [-4.616, -2.666, -7.252], [-1.539, 2.664, -7.199], [-3.078, -0.0, -5.361], [-0.001, -0.0, -5.358], [-1.54, 2.664, -5.326], [0.002, 1.775, -4.715], [-1.539, 4.444, -4.715], [-3.081, 1.774, -4.715], [0.0, 1.776, -2.831], [-1.538, 4.441, -2.831], [-3.077, 1.776, -2.831], [-1.538, 0.888, -2.204], [-3.077, -1.776, -2.204], [0.0, 3.553, -2.204], [-1.538, 0.888, -0.317], [-3.077, -1.776, -0.317], [0.0, 3.553, -0.317], [-3.077, 0.0, 0.314], [0.0, 0.0, 0.314], [-1.538, 2.664, 0.314], [-3.077, 0.0, 2.206], [0.0, 0.0, 2.206], [-1.538, 2.664, 2.206], [-1.538, 0.888, 2.831], [-3.077, -1.776, 2.831], [0.0, 3.553, 2.831], [-1.538, 0.886, 4.723], [-3.079, -1.774, 4.723], [0.003, 3.555, 4.723], [-0.007, 1.781, 5.345], [-1.538, 4.434, 5.346], [-3.07, 1.781, 5.346], [-3.065, 1.785, 7.241], [-0.012, 1.784, 7.241], [-1.538, 4.429, 7.242], [-3.077, 0.002, 7.836], [-4.615, 2.666, 7.838], [-1.538, 2.666, 7.909], [-3.078, 0.002, 9.704], [-4.615, 2.666, 9.711], [-1.54, 2.667, 9.914], [-1.545, -0.805, 10.418], [-4.542, -0.922, 10.418], [-3.144, 1.732, 10.418], [-3.885, -1.329, 12.717], [-1.52, -0.04, 12.72], [-3.818, 1.364, 12.72], [-1.535, 2.661, 12.82], [-0.753, 3.99, 15.129], [-0.777, 1.323, 15.132], [-3.074, 2.677, 15.131], [-3.073, -0.003, 15.224], [-4.61, 2.664, 17.616], [-2.293, 3.985, 17.538], [-0.013, 2.664, 17.539], [-2.298, 1.35, 17.541], [-0.768, 1.338, 19.957], [-3.066, 2.668, 19.958], [-0.767, 3.994, 19.96], [-3.073, 0.002, 19.925], [-1.535, 2.666, 22.519], [-3.846, -1.345, 22.319], [-1.517, 0.009, 22.321], [-3.855, 1.348, 22.323]]}, "structure_relaxed_in_r2scan": {"lattice_angstrom": [[0.0, 5.329, 0.0], [-4.615, -2.664, 0.0], [1.557, 2.674, 38.389]], "species": ["Hf", "Pd", "Pd", "Pd", "Pd", "Pd", "Pd", "Si", "Si", "Si", "C", "C", "C", "Si", "Si", "Si", "C", "C", "C", "Si", "Si", "Si", "C", "C", "C", "Si", "Si", "Si", "C", "C", "C", "Si", "Si", "Si", "C", "C", "C", "Si", "Si", "Si", "C", "C", "C", "Si", "Si", "Si", "C", "C", "C", "Si", "Si", "Si", "C", "C", "C", "Si", "Si", "Si", "Pd", "Pd", "Pd", "Hf", "Pd", "Pd", "Pd", "Hf", "Hf", "Pd", "Pd", "Pd", "Pd", "Pd", "Pd", "Hf", "Hf", "Pd", "Pd", "Pd"], "cartesian_positions_angstrom": [[-0.009, -0.012, -13.792], [-0.026, 2.576, -13.613], [-2.242, -1.32, -13.612], [-2.375, 1.371, -13.618], [-4.28, 1.082, -11.227], [-1.545, 0.5, -11.228], [-3.418, -1.581, -11.22], [-1.519, 4.08, -9.73], [-2.776, 1.974, -9.728], [-0.327, 1.94, -9.726], [-3.069, 1.786, -7.867], [-1.536, 4.429, -7.869], [-0.014, 1.779, -7.867], [-3.078, 0.0, -7.27], [-4.616, -2.664, -7.26], [-1.539, 2.665, -7.192], [-3.076, -0.0, -5.361], [0.0, -0.0, -5.356], [-1.538, 2.665, -5.319], [0.005, 1.774, -4.719], [-1.539, 4.446, -4.719], [-3.081, 1.773, -4.719], [0.0, 1.776, -2.831], [-1.538, 4.441, -2.831], [-3.077, 1.776, -2.831], [-1.538, 0.888, -2.204], [-3.077, -1.776, -2.204], [0.0, 3.553, -2.204], [-1.538, 0.888, -0.317], [-3.077, -1.776, -0.317], [0.0, 3.553, -0.317], [-3.077, 0.0, 0.314], [0.0, 0.0, 0.314], [-1.538, 2.664, 0.314], [-3.077, 0.0, 2.206], [0.0, 0.0, 2.206], [-1.538, 2.664, 2.206], [-1.538, 0.888, 2.831], [-3.077, -1.776, 2.831], [0.0, 3.553, 2.831], [-1.538, 0.885, 4.722], [-3.079, -1.774, 4.722], [0.003, 3.555, 4.722], [-0.007, 1.781, 5.349], [-1.538, 4.433, 5.349], [-3.069, 1.78, 5.348], [-3.065, 1.783, 7.24], [-0.01, 1.783, 7.241], [-1.538, 4.429, 7.241], [-3.076, 0.0, 7.845], [-4.614, 2.665, 7.844], [-1.538, 2.665, 7.918], [-3.075, 0.001, 9.706], [-4.612, 2.666, 9.707], [-1.537, 2.665, 9.917], [-1.54, -0.802, 10.425], [-4.537, -0.926, 10.429], [-3.146, 1.731, 10.426], [-3.887, -1.331, 12.743], [-1.517, -0.036, 12.739], [-3.824, 1.366, 12.74], [-1.54, 2.665, 12.705], [-0.76, 3.99, 15.105], [-0.781, 1.327, 15.104], [-3.079, 2.674, 15.105], [-3.076, -0.002, 15.177], [-4.615, 2.663, 17.566], [-2.294, 3.977, 17.509], [-0.021, 2.662, 17.508], [-2.298, 1.35, 17.509], [-0.769, 1.337, 19.922], [-3.066, 2.663, 19.924], [-0.769, 3.988, 19.924], [-3.072, -0.001, 19.913], [-1.533, 2.66, 22.502], [-3.847, -1.353, 22.283], [-1.511, 0.002, 22.283], [-3.855, 1.348, 22.284]]}}], "notes_on_the_results": {"notes": ["the search could add or remove atoms at the chemical potentials given, as if from a reservoir, and the interface energy includes what that gained; had the two crystals been their only source, with pure elements left over, the same cells would give 2.48 J/m², or less if those elements reacted in turn"]}, "run_times": ["structure search with the learned potential PET-MAD, 2 runs (78 to 156 atoms): 602 to 943 s each on 16 vCPUs (AMD EPYC).", "r²SCAN relaxation in our DFT code, 2 runs (78 to 156 atoms): 336 to 393 s each on 16 vCPUs (AMD EPYC, Intel Xeon).", "r²SCAN single point in our DFT code (156 atoms): 795 s on 16 vCPUs (AMD EPYC).", "r²SCAN single point in our DFT code (78 atoms): 242 s on 16 vCPUs (Intel Xeon)."]}